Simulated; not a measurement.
{"formula": "Sr5Pt2Ag2", "space_group": "Cmce", "property": "Bader charges", "method": {"name": "r²SCAN, with Bader's analysis of the density", "program": "our DFT code", "known_error": "In our tests on over 100 crystals, our DFT code's and VASP's mean charges of an element differed by 0.01 e in the median, and by about 0.3 e at most, in perchlorates, where our DFT code's match a calculation with all the electrons."}, "notes": ["Sites are numbered by element in the order of the structure's list, and are given only where an element's atoms differ by 0.05 e or more.", "A Bader charge is not an oxidation state: in a salt it's usually smaller, and in an alloy it also counts how the atoms share the space.", "Our own script averages the atoms' charges, and gives any maximum of the density on a bond between two like atoms of a non-metal or metalloid to those atoms.", "Electrons between the atoms, as in an electride, count as an atom's unless the density has a maximum there.", "The values leave out spin–orbit coupling."], "structure": {"cell": {"a": 16.303, "b": 8.21, "c": 8.217}, "sites": [["Sr", "4a", 0, 0, 0], ["Sr", "16g", 0.1282, 0.1709, 0.3315], ["Pt", "8f", 0, 0.1218, 0.6225], ["Ag", "8d", 0.2076, 0, 0]], "relaxed_in": "r²SCAN", "starting_structure": "a calculated one from the Alexandria database"}, "values": {"mean_charges_e": {"Sr": 1.29, "Pt": -1.84, "Ag": -1.38}, "charges_of_unlike_sites_e": {"Sr1": 1.24, "Sr2": 1.3}, "mean_basin_volumes_Å3": {"Sr": 21.5, "Pt": 38.7, "Ag": 45.0}}, "ground_state": {"method": "r²SCAN", "program": "our DFT code", "energy_above_hull_meV_per_atom": 38, "magnetic_order": "none"}, "run_times": {"this_property": ["Our DFT code, r²SCAN single point with Bader charges (18 atoms, 162 k-points): 16 s on 16 vCPUs (AMD EPYC)."]}}